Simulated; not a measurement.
{"formula": "Li3Tl2RhO6", "space_group": "C2/m", "property": "band gap", "method": {"name": "HSE06, without phonons or spin–orbit coupling, but for the values that name the coupling", "program": "dft", "known_error": "In our tests on 13 compounds of Ru, Rh or Os without moments, to which it gave under 2.3 eV, HSE06's gap was always wider than the measured one, by 0.35 eV on average."}, "notes": ["The change that spin–orbit coupling makes to the gap is from HSE06 made self-consistent with it.", "Coordinates of k are in the reciprocal axes of the conventional cell."], "structure": {"cell": {"a": 5.537, "b": 10.101, "c": 5.105, "beta": 107.6}, "sites": [["Li", "2a", 0, 0, 0], ["Li", "4g", 0, 0.3769, 0], ["Tl", "4h", 0, 0.1703, 0.5], ["Rh", "2d", 0, 0.5, 0.5], ["O", "4i", 0.2629, 0, 0.7368], ["O", "8j", 0.213, 0.3556, 0.7371]], "relaxed_in": "r²SCAN", "starting_structure": "a calculated one from the Alexandria database"}, "values": {"band_gap_eV": 1.73, "gap_type": "indirect", "valence_top_at": "zone-boundary point k = (0, 1, 0.5)", "conduction_bottom_at": "Γ", "least_direct_gap_eV": 2.02, "least_direct_gap_at": "Γ", "band_gap_with_spin_orbit_eV": 1.72, "least_direct_gap_with_spin_orbit_eV": 2.02}, "ground_state": {"method": "r²SCAN", "program": "dft", "energy_above_hull_meV_per_atom": 13, "band_gap_eV": 0.9, "band_gap_with_spin_orbit_eV": 0.9, "magnetic_order": "none"}, "run_times": {"this_property": ["HSE06 single point with band energies (12 atoms, 135 k-points, bands at 6 k-points): 43 s on 16 vCPUs (Intel Xeon).", "HSE06 single point (12 atoms, 24 k-points): 7 s on 16 vCPUs (Intel Xeon).", "HSE06+SOC single point (12 atoms, 24 k-points): 32 s on 16 vCPUs (Intel Xeon).", "Together these used 22 vCPU-minutes."]}}